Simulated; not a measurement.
{"material": "amorphous SrO on Ga₂AsSb", "family": "amorphous insulators on silicon, germanium and other cubic channels", "design": {"channel": "Ga2AsSb", "host": "Sr", "guest": null, "share": 0.4, "nitrogen": 0}, "what": "one periodic stack of amorphous SrO and Ga₂AsSb(001), with two interfaces", "formula": "Ga48Sr69As20O81Sb20", "method": "A stack is periodic, with two abrupt interfaces on Ga₂AsSb(001), and has no native oxide, interlayer, hydrogen or fixed charge. Both of the channel's faces end in Ga. The insulator has just enough extra anions to take the electrons of the faces' cut bonds. The channel is an unstrained, ordered cell of eight atoms, and not a random alloy. The insulator was melted and quenched between the faces by the learned potential PET-MAD, with every mass set to 25 u, under restraints that keep the channel whole, its back bonds free of anions, the anions apart and the film unpolarised. Then r²SCAN relaxed it for up to about eight steps at one k-point, with the channel's inner planes held, and lined up the two sides by the potentials at their atoms. The insulator's edges are medians over 6 cells of the glass alone, which PET-MAD quenched and r²SCAN relaxed. They are from PBE0 with 1/ε∞ of exact exchange, in one snapshot of PET-MAD's zero-point and 300 K vibrations. The channel's edges are HSE06's at r²SCAN's lattice, with the valence edge raised as spin–orbit coupling raises r²SCAN's. The code is our DFT code, but for the channel's lattice and spin–orbit shift and the glass's ε∞, which are VASP's.", "check_against_measurements": {"summary": "This method failed its check, against internal photoemission from one group on 12 channels and photoemission from seven groups on silicon. Between channels, a change in the insulator's conduction edge over the channel's valence edge was 0.68 eV off (root mean square), where 0.5 was allowed and predicting no change gives 0.70. A change of insulator was 0.69 eV off for electrons, against 0.64, and 0.87 for holes, against 0.92. Without silica, both were about twice as far off as predicting no change. Against internal photoemission, the conduction edges of insulators other than silica lay 0.5 eV too low on silicon, on average, and 0.5 eV too high on germanium. Barriers for holes were 0.7 eV too high on average, and Al₂O₃'s and HfO₂'s on silicon 0.9 to 2.3 eV too high. Nine of the alloy channels weren't compared, SiGe among them. The channel's gap, which the barrier for electrons subtracts, is unchecked, as are the density, the permittivity and the bonds.", "properties": {}}, "caveats": ["The potential feels no long-range field, and it sets where the ions near the interface end up, and so the interface's dipole. Melting eight pairs again in r²SCAN moved their mean barriers by up to 0.7 eV, and the standard errors leave that out.", "A stack has a gap if r²SCAN gives it over 0.3 eV at its one k-point. The others are averaged in, and the mean is unsound if they are the majority.", "By our own rule, a cell is partly crystallised if its cations' strongest Bragg peak is over half a perfect crystal's. Glassy ones have 0.15 to 0.4 of it, and some lie between.", "The hybrid's gaps of these glasses can miss those of real films by about 2 eV either way. Silica's is 9.9 eV against a measured 8.9 (Afanas'ev and Stesmans, 2000)."], "this_stack": {"electron_barrier_ev": 1.574, "hole_barrier_ev": 2.146, "r2scan_gap_at_one_k_point_ev": 1.273}, "mean_of_all_stacks": {"electron_barrier_ev": 1.545, "hole_barrier_ev": 2.175, "percent_with_a_gap": 100.0}, "partly_crystallised": false, "strongest_bragg_peak_of_the_cations": 0.376, "mean_atom_of_the_channel_faces": {"bonds_to_insulator_anions": 2.0, "bonds_to_insulator_cations": 0.0, "bonds_along_the_face": 0.0, "share_with_under_four_bonds": 0.0}, "largest_force_left_ev_angstrom": 0.198, "quench_ps": 13.8, "structure_from_learned_potential": {"lattice_angstrom": [[11.814, 0.0, 0.0], [0.0, 11.814, 0.0], [0.0, 0.0, 38.961]], "sites_fractional": [["Ga", 0.0267, 0.0138, 0.3797], ["Ga", 0.2271, 0.2375, 0.3791], ["Ga", 0.9963, 0.4712, 0.3772], ["Ga", 0.262, 0.7812, 0.3893], ["Ga", 0.4672, 0.9683, 0.3852], ["Ga", 0.771, 0.2777, 0.3792], ["Ga", 0.5357, 0.5228, 0.3816], ["Ga", 0.7205, 0.7351, 0.3799], ["As", 0.1288, 0.372, 0.3395], ["Sb", 0.3779, 0.1237, 0.3429], ["As", 0.1308, 0.874, 0.3433], ["Sb", 0.3736, 0.6323, 0.3468], ["As", 0.6307, 0.3808, 0.3418], ["Sb", 0.8707, 0.1186, 0.3426], ["As", 0.6101, 0.8695, 0.3436], ["Sb", 0.8793, 0.628, 0.3433], ["Ga", 0.006, 0.2451, 0.3035], ["Ga", 0.2416, 0.0006, 0.304], ["Ga", 0.0125, 0.7521, 0.3045], ["Ga", 0.2449, 0.5054, 0.3044], ["Ga", 0.5119, 0.2521, 0.3043], ["Ga", 0.7341, 0.9955, 0.3046], ["Ga", 0.5037, 0.7463, 0.3038], ["Ga", 0.7455, 0.5043, 0.3036], ["As", 0.125, 0.125, 0.2653], ["Sb", 0.375, 0.375, 0.2653], ["As", 0.125, 0.625, 0.2653], ["Sb", 0.375, 0.875, 0.2653], ["As", 0.625, 0.125, 0.2653], ["Sb", 0.875, 0.375, 0.2653], ["As", 0.625, 0.625, 0.2653], ["Sb", 0.875, 0.875, 0.2653], ["Ga", 0.0087, 0.0, 0.2274], ["Ga", 0.2413, 0.25, 0.2274], ["Ga", 0.0087, 0.5, 0.2274], ["Ga", 0.2413, 0.75, 0.2274], ["Ga", 0.5087, 0.0, 0.2274], ["Ga", 0.7413, 0.25, 0.2274], ["Ga", 0.5087, 0.5, 0.2274], ["Ga", 0.7413, 0.75, 0.2274], ["As", 0.125, 0.375, 0.1895], ["Sb", 0.375, 0.125, 0.1895], ["As", 0.125, 0.875, 0.1895], ["Sb", 0.375, 0.625, 0.1895], ["As", 0.625, 0.375, 0.1895], ["Sb", 0.875, 0.125, 0.1895], ["As", 0.625, 0.875, 0.1895], ["Sb", 0.875, 0.625, 0.1895], ["Ga", 0.0087, 0.25, 0.1516], ["Ga", 0.2413, 0.0, 0.1516], ["Ga", 0.0087, 0.75, 0.1516], ["Ga", 0.2413, 0.5, 0.1516], ["Ga", 0.5087, 0.25, 0.1516], ["Ga", 0.7413, 0.0, 0.1516], ["Ga", 0.5087, 0.75, 0.1516], ["Ga", 0.7413, 0.5, 0.1516], ["As", 0.125, 0.125, 0.1137], ["Sb", 0.375, 0.375, 0.1137], ["As", 0.125, 0.625, 0.1137], ["Sb", 0.375, 0.875, 0.1137], ["As", 0.625, 0.125, 0.1137], ["Sb", 0.875, 0.375, 0.1137], ["As", 0.625, 0.625, 0.1137], ["Sb", 0.875, 0.875, 0.1137], ["Ga", 0.0145, 0.9961, 0.0754], ["Ga", 0.2373, 0.2515, 0.0756], ["Ga", 0.0038, 0.5057, 0.0761], ["Ga", 0.2453, 0.7464, 0.0757], ["Ga", 0.5039, 0.0061, 0.0752], ["Ga", 0.7434, 0.2454, 0.0763], ["Ga", 0.5108, 0.4994, 0.0758], ["Ga", 0.7386, 0.7506, 0.0749], ["As", 0.1204, 0.3813, 0.0401], ["Sb", 0.3645, 0.1248, 0.0355], ["As", 0.1379, 0.8755, 0.0377], ["Sb", 0.3847, 0.6286, 0.0357], ["As", 0.6248, 0.3691, 0.0399], ["Sb", 0.8738, 0.1148, 0.0373], ["As", 0.6213, 0.8813, 0.0375], ["Sb", 0.8711, 0.6285, 0.0354], ["Ga", 0.9823, 0.2693, 0.0041], ["Ga", 0.2705, 0.9696, 0.9938], ["Ga", 0.033, 0.7446, 0.0011], ["Ga", 0.2284, 0.5199, 0.002], ["Ga", 0.5131, 0.2418, 0.001], ["Ga", 0.7166, 0.0205, 0.998], ["Ga", 0.4898, 0.7852, 0.9972], ["Ga", 0.7586, 0.4678, 0.0013], ["O", 0.8071, 0.3862, 0.7986], ["Sr", 0.3881, 0.5317, 0.6455], ["Sr", 0.3721, 0.1405, 0.6707], ["O", 0.0019, 0.0271, 0.8963], ["Sr", 0.0151, 0.4356, 0.8005], ["O", 0.1854, 0.1986, 0.6634], ["O", 0.9133, 0.9573, 0.5612], ["O", 0.9735, 0.8116, 0.9635], ["O", 0.2828, 0.2146, 0.7592], ["O", 0.0037, 0.7194, 0.598], ["Sr", 0.002, 0.0194, 0.956], ["O", 0.2771, 0.477, 0.4894], ["Sr", 0.2303, 0.3106, 0.61], ["O", 0.5358, 0.6936, 0.8112], ["O", 0.3693, 0.7221, 0.5442], ["O", 0.7955, 0.7107, 0.907], ["O", 0.8828, 0.98, 0.7603], ["O", 0.6756, 0.4823, 0.4807], ["Sr", 0.6328, 0.0149, 0.6234], ["O", 0.4996, 0.309, 0.8333], ["Sr", 0.7193, 0.9368, 0.8032], ["O", 0.1854, 0.7728, 0.8806], ["Sr", 0.5183, 0.655, 0.7465], ["O", 0.2032, 0.8344, 0.7887], ["O", 0.32, 0.0597, 0.8336], ["O", 0.243, 0.4961, 0.8293], ["Sr", 0.7482, 0.5837, 0.8059], ["Sr", 0.7091, 0.2647, 0.9459], ["O", 0.5519, 0.7326, 0.957], ["Sr", 0.4923, 0.5216, 0.956], ["Sr", 0.4508, 0.3024, 0.8955], ["Sr", 0.9914, 0.7601, 0.4274], ["O", 0.2282, 0.5197, 0.6054], ["O", 0.0498, 0.2575, 0.8273], ["Sr", 0.5657, 0.7728, 0.5659], ["O", 0.4786, 0.3102, 0.9601], ["O", 0.3943, 0.9914, 0.713], ["Sr", 0.9317, 0.7552, 0.5378], ["Sr", 0.0292, 0.2345, 0.8873], ["Sr", 0.2185, 0.486, 0.8912], ["O", 0.67, 0.8061, 0.6202], ["Sr", 0.7113, 0.7576, 0.4732], ["O", 0.5389, 0.0352, 0.4207], ["Sr", 0.8498, 0.1938, 0.5997], ["O", 0.0498, 0.2397, 0.9627], ["Sr", 0.0858, 0.0773, 0.6253], ["O", 0.1046, 0.1791, 0.4896], ["O", 0.8693, 0.3659, 0.9878], ["Sr", 0.7249, 0.2805, 0.482], ["O", 0.7134, 0.2281, 0.42], ["O", 0.12, 0.6243, 0.9874], ["O", 0.7012, 0.2335, 0.7267], ["Sr", 0.6326, 0.3183, 0.672], ["Sr", 0.7924, 0.0517, 0.8845], ["O", 0.5023, 0.2497, 0.4777], ["Sr", 0.3447, 0.5275, 0.5544], ["Sr", 0.996, 0.7495, 0.9037], ["O", 0.426, 0.8839, 0.8891], ["Sr", 0.259, 0.5008, 0.4235], ["Sr", 0.5437, 0.9847, 0.9289], ["Sr", 0.6161, 0.3232, 0.777], ["O", 0.1123, 0.1398, 0.3924], ["O", 0.4946, 0.6606, 0.6836], ["O", 0.4319, 0.3347, 0.649], ["Sr", 0.1625, 0.2887, 0.7187], ["Sr", 0.5299, 0.3235, 0.5918], ["O", 0.7968, 0.2304, 0.539], ["O", 0.0191, 0.5385, 0.9026], ["O", 0.6459, 0.9821, 0.6877], ["O", 0.1928, 0.9765, 0.5827], ["O", 0.7885, 0.8054, 0.4156], ["Sr", 0.6156, 0.7313, 0.8787], ["O", 0.0515, 0.5047, 0.4205], ["Sr", 0.1529, 0.6811, 0.8258], ["Sr", 0.7634, 0.7637, 0.9621], ["Sr", 0.906, 0.1852, 0.7873], ["Sr", 0.2619, 0.2609, 0.8204], ["Sr", 0.3369, 0.7484, 0.9214], ["Sr", 0.6549, 0.6186, 0.6435], ["Sr", 0.4812, 0.8668, 0.6721], ["Sr", 0.7518, 0.0244, 0.533], ["Sr", 0.486, 0.4563, 0.4759], ["O", 0.263, 0.2803, 0.4235], ["O", 0.6695, 0.5201, 0.8591], ["Sr", 0.0297, 0.2841, 0.4385], ["O", 0.6387, 0.51, 0.7568], ["Sr", 0.2969, 0.2558, 0.4996], ["O", 0.0416, 0.2596, 0.5923], ["O", 0.5641, 0.9826, 0.5522], ["Sr", 0.8712, 0.8595, 0.6148], ["O", 0.4636, 0.451, 0.4166], ["O", 0.726, 0.7161, 0.5337], ["Sr", 0.0301, 0.4637, 0.9568], ["O", 0.7391, 0.129, 0.8226], ["O", 0.6661, 0.9174, 0.8622], ["O", 0.6111, 0.1283, 0.9859], ["O", 0.3554, 0.2733, 0.561], ["O", 0.7071, 0.9644, 0.4775], ["O", 0.2071, 0.7171, 0.4289], ["O", 0.2478, 0.4517, 0.9605], ["Sr", 0.0237, 0.5248, 0.6023], ["Sr", 0.8223, 0.0603, 0.7014], ["O", 0.2099, 0.0277, 0.9549], ["Sr", 0.7866, 0.5239, 0.5276], ["O", 0.8939, 0.0399, 0.6438], ["O", 0.984, 0.5128, 0.5441], ["Sr", 0.3782, 0.0456, 0.5699], ["Sr", 0.4991, 0.2415, 0.4156], ["Sr", 0.4632, 0.5204, 0.8382], ["O", 0.4347, 0.012, 0.6286], ["Sr", 0.0636, 0.5487, 0.489], ["Sr", 0.8161, 0.5117, 0.4371], ["Sr", 0.2933, 0.7939, 0.491], ["O", 0.3827, 0.8772, 0.977], ["O", 0.888, 0.3694, 0.3937], ["O", 0.5238, 0.9729, 0.7885], ["Sr", 0.8196, 0.4236, 0.7278], ["O", 0.9945, 0.3381, 0.7458], ["Sr", 0.9895, 0.2989, 0.5306], ["O", 0.7619, 0.4693, 0.6698], ["Sr", 0.5254, 0.0895, 0.8417], ["O", 0.3106, 0.0054, 0.4959], ["O", 0.697, 0.4895, 0.9586], ["O", 0.8348, 0.2884, 0.8997], ["Sr", 0.7496, 0.0091, 0.4211], ["O", 0.1195, 0.7994, 0.5181], ["O", 0.6458, 0.6146, 0.401], ["O", 0.5971, 0.1604, 0.9], ["O", 0.4167, 0.5556, 0.8999], ["Sr", 0.7158, 0.3121, 0.851], ["Sr", 0.197, 0.0433, 0.4438], ["O", 0.0064, 0.9622, 0.4236], ["O", 0.7553, 0.9748, 0.9544], ["O", 0.6669, 0.2165, 0.6219], ["Sr", 0.3019, 0.0151, 0.7687], ["Sr", 0.5121, 0.0376, 0.4853], ["Sr", 0.0953, 0.0053, 0.5299], ["Sr", 0.1931, 0.7764, 0.578], ["Sr", 0.8095, 0.5111, 0.9028], ["Sr", 0.2535, 0.2411, 0.957], ["O", 0.3414, 0.9041, 0.4059], ["O", 0.9131, 0.3852, 0.4784], ["O", 0.96, 0.6567, 0.7972], ["O", 0.898, 0.665, 0.4753], ["Sr", 0.4051, 0.851, 0.8257], ["O", 0.5188, 0.5328, 0.5978], ["Sr", 0.0142, 0.8251, 0.7655], ["Sr", 0.5623, 0.0629, 0.7355], ["Sr", 0.2149, 0.9857, 0.8816], ["O", 0.2467, 0.2769, 0.8966]]}, "structure_after_r2scan": {"lattice_angstrom": [[11.814, 0.0, 0.0], [0.0, 11.814, 0.0], [0.0, 0.0, 38.961]], "sites_fractional": [["Ga", 0.0261, 0.0141, 0.3788], ["Ga", 0.2235, 0.2407, 0.3786], ["Ga", 0.9907, 0.4745, 0.3784], ["Ga", 0.2639, 0.7828, 0.3874], ["Ga", 0.47, 0.9709, 0.3838], ["Ga", 0.7667, 0.2853, 0.3787], ["Ga", 0.5338, 0.523, 0.3805], ["Ga", 0.7175, 0.7398, 0.3819], ["As", 0.1247, 0.3761, 0.3397], ["Sb", 0.3762, 0.1266, 0.3422], ["As", 0.1303, 0.8753, 0.3423], ["Sb", 0.3739, 0.6335, 0.3458], ["As", 0.629, 0.3838, 0.3405], ["Sb", 0.8692, 0.1225, 0.3427], ["As", 0.6097, 0.8701, 0.3432], ["Sb", 0.8774, 0.6328, 0.344], ["Ga", 0.0065, 0.2459, 0.3037], ["Ga", 0.2418, 0.0015, 0.3038], ["Ga", 0.0121, 0.7519, 0.3043], ["Ga", 0.2445, 0.5055, 0.3045], ["Ga", 0.5121, 0.2524, 0.304], ["Ga", 0.7345, 0.9961, 0.3049], ["Ga", 0.5046, 0.7468, 0.3034], ["Ga", 0.7467, 0.5066, 0.3037], ["As", 0.125, 0.125, 0.2653], ["Sb", 0.375, 0.375, 0.2653], ["As", 0.125, 0.625, 0.2653], ["Sb", 0.375, 0.875, 0.2653], ["As", 0.625, 0.125, 0.2653], ["Sb", 0.875, 0.375, 0.2653], ["As", 0.625, 0.625, 0.2653], ["Sb", 0.875, 0.875, 0.2653], ["Ga", 0.0087, 0.0, 0.2274], ["Ga", 0.2413, 0.25, 0.2274], ["Ga", 0.0087, 0.5, 0.2274], ["Ga", 0.2413, 0.75, 0.2274], ["Ga", 0.5087, 0.0, 0.2274], ["Ga", 0.7413, 0.25, 0.2274], ["Ga", 0.5087, 0.5, 0.2274], ["Ga", 0.7413, 0.75, 0.2274], ["As", 0.125, 0.375, 0.1895], ["Sb", 0.375, 0.125, 0.1895], ["As", 0.125, 0.875, 0.1895], ["Sb", 0.375, 0.625, 0.1895], ["As", 0.625, 0.375, 0.1895], ["Sb", 0.875, 0.125, 0.1895], ["As", 0.625, 0.875, 0.1895], ["Sb", 0.875, 0.625, 0.1895], ["Ga", 0.0087, 0.25, 0.1516], ["Ga", 0.2413, 0.0, 0.1516], ["Ga", 0.0087, 0.75, 0.1516], ["Ga", 0.2413, 0.5, 0.1516], ["Ga", 0.5087, 0.25, 0.1516], ["Ga", 0.7413, 0.0, 0.1516], ["Ga", 0.5087, 0.75, 0.1516], ["Ga", 0.7413, 0.5, 0.1516], ["As", 0.125, 0.125, 0.1137], ["Sb", 0.375, 0.375, 0.1137], ["As", 0.125, 0.625, 0.1137], ["Sb", 0.375, 0.875, 0.1137], ["As", 0.625, 0.125, 0.1137], ["Sb", 0.875, 0.375, 0.1137], ["As", 0.625, 0.625, 0.1137], ["Sb", 0.875, 0.875, 0.1137], ["Ga", 0.0172, 0.9933, 0.0749], ["Ga", 0.2388, 0.2502, 0.075], ["Ga", 0.0056, 0.5042, 0.076], ["Ga", 0.2454, 0.7461, 0.0754], ["Ga", 0.5059, 0.0048, 0.0751], ["Ga", 0.7433, 0.2455, 0.0754], ["Ga", 0.5108, 0.4991, 0.0748], ["Ga", 0.7389, 0.75, 0.0749], ["As", 0.1221, 0.3805, 0.0393], ["Sb", 0.3703, 0.1248, 0.0343], ["As", 0.1415, 0.8741, 0.0359], ["Sb", 0.3795, 0.6257, 0.0347], ["As", 0.6283, 0.3718, 0.0375], ["Sb", 0.875, 0.1119, 0.0368], ["As", 0.6221, 0.8794, 0.0372], ["Sb", 0.8723, 0.6273, 0.0356], ["Ga", 0.9857, 0.2675, 0.004], ["Ga", 0.2811, 0.9676, 0.9919], ["Ga", 0.0312, 0.7408, 0.0004], ["Ga", 0.2228, 0.5191, 0.9991], ["Ga", 0.5229, 0.2391, 0.9986], ["Ga", 0.72, 0.0147, 0.9971], ["Ga", 0.4908, 0.7791, 0.9974], ["Ga", 0.7675, 0.4679, 0.9985], ["O", 0.8324, 0.3758, 0.7932], ["Sr", 0.3858, 0.5232, 0.6406], ["Sr", 0.3527, 0.0994, 0.6562], ["O", 0.0105, 0.0186, 0.8958], ["Sr", 0.039, 0.4231, 0.7924], ["O", 0.1698, 0.1742, 0.656], ["O", 0.9072, 0.9412, 0.5552], ["O", 0.9741, 0.8131, 0.9633], ["O", 0.3157, 0.2047, 0.7546], ["O", 0.0047, 0.7171, 0.6], ["Sr", 0.0178, 0.0188, 0.9567], ["O", 0.275, 0.482, 0.4903], ["Sr", 0.2274, 0.305, 0.6081], ["O", 0.5307, 0.6812, 0.8047], ["O", 0.3678, 0.7326, 0.5461], ["O", 0.8114, 0.7431, 0.9006], ["O", 0.9011, 0.9804, 0.7528], ["O", 0.6686, 0.469, 0.4838], ["Sr", 0.6377, 0.0079, 0.6273], ["O", 0.5115, 0.3027, 0.8323], ["Sr", 0.7189, 0.9534, 0.7842], ["O", 0.2122, 0.7782, 0.8786], ["Sr", 0.5318, 0.6322, 0.7425], ["O", 0.2102, 0.8256, 0.788], ["O", 0.3332, 0.0527, 0.833], ["O", 0.2524, 0.485, 0.8272], ["Sr", 0.7785, 0.5688, 0.7973], ["Sr", 0.7324, 0.259, 0.9415], ["O", 0.5544, 0.7173, 0.9592], ["Sr", 0.5059, 0.5115, 0.9544], ["Sr", 0.4599, 0.2849, 0.8923], ["Sr", 0.9927, 0.7565, 0.4246], ["O", 0.2279, 0.5174, 0.601], ["O", 0.0671, 0.2436, 0.8216], ["Sr", 0.5618, 0.7876, 0.5668], ["O", 0.4858, 0.2997, 0.9565], ["O", 0.3708, 0.9817, 0.7053], ["Sr", 0.9301, 0.7353, 0.5398], ["Sr", 0.0368, 0.2262, 0.8816], ["Sr", 0.231, 0.4763, 0.8896], ["O", 0.6799, 0.7961, 0.6199], ["Sr", 0.7407, 0.7992, 0.4801], ["O", 0.54, 0.0346, 0.4202], ["Sr", 0.8178, 0.265, 0.6144], ["O", 0.0536, 0.2319, 0.9629], ["Sr", 0.0482, 0.0917, 0.6156], ["O", 0.0967, 0.1803, 0.4906], ["O", 0.8727, 0.36, 0.9858], ["Sr", 0.717, 0.2707, 0.4823], ["O", 0.7044, 0.2359, 0.4187], ["O", 0.1097, 0.617, 0.9842], ["O", 0.6959, 0.232, 0.7186], ["Sr", 0.594, 0.3252, 0.6711], ["Sr", 0.8055, 0.9816, 0.8879], ["O", 0.4926, 0.25, 0.4777], ["Sr", 0.347, 0.5373, 0.5523], ["Sr", 0.0231, 0.7516, 0.9056], ["O", 0.4817, 0.8699, 0.8844], ["Sr", 0.254, 0.5024, 0.4241], ["Sr", 0.5438, 0.9932, 0.9324], ["Sr", 0.6382, 0.3097, 0.7738], ["O", 0.1101, 0.141, 0.3908], ["O", 0.5068, 0.6349, 0.6792], ["O", 0.3949, 0.3262, 0.65], ["Sr", 0.1848, 0.2628, 0.7113], ["Sr", 0.5352, 0.3035, 0.5802], ["O", 0.7593, 0.2719, 0.5483], ["O", 0.034, 0.5484, 0.8991], ["O", 0.6333, 0.9766, 0.6901], ["O", 0.1755, 0.9854, 0.5794], ["O", 0.7775, 0.8157, 0.4177], ["Sr", 0.641, 0.7417, 0.8627], ["O", 0.0482, 0.5083, 0.4212], ["Sr", 0.1609, 0.67, 0.8257], ["Sr", 0.7639, 0.7538, 0.9585], ["Sr", 0.9217, 0.1799, 0.7809], ["Sr", 0.2836, 0.2526, 0.8161], ["Sr", 0.3742, 0.7424, 0.9162], ["Sr", 0.662, 0.6026, 0.637], ["Sr", 0.4847, 0.8455, 0.6724], ["Sr", 0.7495, 0.053, 0.5403], ["Sr", 0.4811, 0.457, 0.4746], ["O", 0.2598, 0.2801, 0.4231], ["O", 0.6915, 0.5181, 0.851], ["Sr", 0.0224, 0.2782, 0.4391], ["O", 0.6699, 0.5, 0.7473], ["Sr", 0.2872, 0.2534, 0.5004], ["O", 0.02, 0.2882, 0.594], ["O", 0.5626, 0.9836, 0.5451], ["Sr", 0.8711, 0.8605, 0.612], ["O", 0.4596, 0.4519, 0.4152], ["O", 0.7175, 0.7114, 0.5343], ["Sr", 0.0286, 0.4514, 0.9515], ["O", 0.7214, 0.1468, 0.8034], ["O", 0.7086, 0.911, 0.8413], ["O", 0.622, 0.128, 0.9833], ["O", 0.3494, 0.2455, 0.5606], ["O", 0.7236, 0.0243, 0.4804], ["O", 0.2078, 0.719, 0.4266], ["O", 0.2461, 0.4477, 0.9582], ["Sr", 0.023, 0.5173, 0.6015], ["Sr", 0.8106, 0.0636, 0.6987], ["O", 0.2235, 0.0258, 0.9522], ["Sr", 0.75, 0.5109, 0.5362], ["O", 0.8558, 0.057, 0.6371], ["O", 0.9578, 0.5143, 0.5445], ["Sr", 0.37, 0.0261, 0.5648], ["Sr", 0.4927, 0.2432, 0.4155], ["Sr", 0.4782, 0.5113, 0.8365], ["O", 0.4375, 0.9547, 0.6213], ["Sr", 0.0504, 0.5438, 0.4898], ["Sr", 0.8056, 0.5142, 0.4414], ["Sr", 0.2879, 0.7863, 0.4914], ["O", 0.3954, 0.8786, 0.9743], ["O", 0.8816, 0.3756, 0.3946], ["O", 0.509, 0.9696, 0.7803], ["Sr", 0.8299, 0.3992, 0.7168], ["O", 0.0113, 0.3204, 0.7372], ["Sr", 0.9669, 0.3022, 0.5333], ["O", 0.7699, 0.4281, 0.6545], ["Sr", 0.5464, 0.076, 0.8365], ["O", 0.3047, 0.9971, 0.4943], ["O", 0.7168, 0.4991, 0.9547], ["O", 0.8558, 0.3156, 0.8968], ["Sr", 0.7492, 0.0243, 0.4208], ["O", 0.1185, 0.7829, 0.5199], ["O", 0.6452, 0.613, 0.3994], ["O", 0.6199, 0.1463, 0.896], ["O", 0.4293, 0.5388, 0.898], ["Sr", 0.7336, 0.3035, 0.8472], ["Sr", 0.2034, 0.0409, 0.4409], ["O", 0.0118, 0.9605, 0.4226], ["O", 0.7485, 0.963, 0.9531], ["O", 0.6253, 0.2073, 0.6243], ["Sr", 0.3007, 0.0031, 0.7655], ["Sr", 0.5113, 0.0402, 0.4848], ["Sr", 0.0852, 0.9922, 0.5248], ["Sr", 0.1905, 0.782, 0.5803], ["Sr", 0.8231, 0.5263, 0.8964], ["Sr", 0.2588, 0.2402, 0.9561], ["O", 0.3423, 0.9066, 0.403], ["O", 0.9068, 0.3768, 0.4782], ["O", 0.9819, 0.6402, 0.7919], ["O", 0.9015, 0.6749, 0.4736], ["Sr", 0.4061, 0.843, 0.8207], ["O", 0.5246, 0.5114, 0.5928], ["Sr", 0.0243, 0.8197, 0.7647], ["Sr", 0.5229, 0.0822, 0.7299], ["Sr", 0.2207, 0.9885, 0.8801], ["O", 0.2515, 0.2661, 0.8948]]}, "definitions": "The barrier for holes is the channel's valence edge less the insulator's, and that for electrons is the insulator's conduction edge less the channel's. By our own rule, the glass's valence edge passes over one filled level for every 20 anions, which in oxides usually puts it 0.2 to 0.7 eV under the highest, and with nitrogen can put it further. Its conduction edge passes over up to as many empty levels that are spread over fewer than ten atoms.", "run_times": ["r²SCAN and HSE06 on the channel's crystal in our DFT code (8 atoms): 91 s on 16 vCPUs (AMD EPYC).", "melt, quench and vibrations of the glass with PET-MAD, 6 runs (100 atoms): 852 to 1,405 s each on 4 vCPUs (AMD EPYC, Intel Xeon).", "r²SCAN relaxation of the glass in our DFT code, 6 runs (100 atoms): 129 to 1,080 s each on 16 vCPUs (AMD EPYC, Intel Xeon).", "levels of the glass in our DFT code, once with HSE06 and twice with dielectric-dependent PBE0, 6 runs (100 atoms): 289 to 394 s each on 16 vCPUs (AMD EPYC, Intel Xeon).", "melt and quench of the insulator on the channel with PET-MAD, 10 runs (238 atoms): 481 to 1,555 s each on 16 vCPUs (AMD EPYC, Intel Xeon).", "r²SCAN relaxation of the stack in our DFT code, 10 runs (238 atoms): 378 to 1,192 s each on 16 vCPUs (AMD EPYC, Intel Xeon)."]}